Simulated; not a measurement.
{"material": "amorphous Ti₈₅W₈Zr₇ oxide", "nominal_atomic_percent": {"O": 67.53, "Ti": 27.6, "W": 2.6, "Zr": 2.27}, "how_its_cells_were_made": "The learned potential PET-MAD-S 1.6 cooled 6 melts of about 102 atoms (starting temperature 2900 to 3100 K) at 64 to 68 K/ps, with its pressure corrected to DFT's, to 45% of their starting temperature, and then to 300 K in a few ps. VASP, in r²SCAN+rVV10 without spin, then relaxed each glass's atoms and volume at 0 K. Springs kept the hot anions from pairing. So fast a quench leaves more disorder than a real glass has, and the composition may really crystallise or unmix.", "cell": "Number 4 of 6. One cell's values scatter about the glass's.", "atoms_in_the_cell": {"O": 69, "Ti": 28, "W": 3, "Zr": 2}, "structure": {"method": "A learned potential's quench, last relaxed in r²SCAN+rVV10 by our DFT code.", "cubic_cell_side_angstrom": 10.451, "positions_angstrom": {"O": [[10.07, 4.22, 4.32], [0.63, 1.7, 5.68], [5.38, 4.19, 2.9], [0.59, 6.8, 0.14], [7.01, 3.97, 8.11], [7.93, 7.22, 1.84], [9.93, 3.2, 8.11], [7.78, 4.65, 3.07], [0.03, 6.56, 2.78], [3.21, 1.36, 9.98], [1.45, 3.99, 6.29], [2.12, 4.9, 0.28], [6.14, 3.39, 5.04], [7.18, 9.15, 4.52], [2.78, 7.37, 7.25], [6.23, 2.28, 1.51], [8.49, 2.32, 5.92], [7.16, 9.81, 1.83], [4.6, 0.76, 2.73], [4.17, 9.97, 7.89], [9.4, 10.18, 6.59], [1.32, 5.59, 8.35], [9.16, 5.15, 6.43], [4.53, 4.11, 9.66], [10.31, 8.41, 4.81], [6.45, 5.03, 0.65], [4.72, 8.82, 3.07], [3.92, 0.07, 5.19], [3.5, 2.84, 1.47], [1.85, 9.84, 6.73], [4.81, 9.79, 0.46], [2.87, 8.33, 4.59], [6.8, 1.21, 4.08], [5.49, 7.39, 0.87], [8.64, 8.42, 10.21], [6.47, 5.59, 6.31], [5.81, 1.45, 9.74], [1.68, 4.5, 2.87], [9.28, 0.12, 4.14], [1.02, 2.99, 9.88], [8.71, 2.48, 2.67], [3.31, 2.77, 4.41], [2.86, 1.89, 7.51], [0.02, 8.19, 8.24], [6.22, 6.4, 8.83], [7.89, 7.54, 7.09], [2.21, 9.15, 9.64], [1.0, 6.36, 5.61], [5.79, 6.67, 3.8], [2.44, 10.29, 1.61], [8.64, 2.93, 10.31], [6.96, 10.33, 6.89], [5.18, 8.08, 6.03], [10.05, 9.06, 2.07], [8.5, 0.71, 8.88], [0.65, 0.73, 8.56], [4.03, 4.36, 6.86], [3.42, 5.76, 4.79], [6.63, 9.3, 9.16], [9.05, 5.56, 9.2], [3.44, 7.03, 9.88], [1.42, 10.4, 3.88], [10.13, 4.52, 1.2], [2.51, 7.75, 1.98], [10.24, 0.83, 0.59], [3.64, 5.75, 2.23], [8.34, 7.0, 4.47], [5.52, 2.04, 7.26], [0.89, 2.09, 2.51]], "Ti": [[5.06, 5.99, 10.01], [2.45, 5.68, 6.38], [6.79, 8.64, 0.44], [2.92, 3.3, 10.23], [0.79, 0.2, 2.11], [0.3, 4.78, 9.62], [8.95, 8.78, 3.71], [4.62, 1.16, 0.89], [10.01, 6.2, 4.6], [2.28, 2.44, 5.9], [3.93, 7.06, 3.56], [5.78, 0.31, 8.21], [6.66, 5.78, 2.37], [7.93, 5.74, 7.8], [6.79, 2.95, 3.19], [2.45, 0.4, 8.47], [3.53, 3.93, 3.05], [9.6, 7.54, 1.1], [3.59, 8.93, 6.26], [8.0, 0.65, 5.5], [9.93, 3.43, 6.32], [6.12, 10.09, 3.26], [0.46, 10.12, 5.55], [3.26, 10.01, 3.61], [1.54, 7.51, 8.76], [1.71, 5.99, 1.74], [6.69, 7.23, 5.51], [3.41, 8.54, 0.52]], "W": [[5.7, 3.74, 6.69], [10.2, 3.46, 2.64], [9.85, 1.71, 9.51]], "Zr": [[8.57, 9.13, 8.17], [6.71, 3.26, 10.13]]}}, "density": {"method": "The volume that VASP's r²SCAN+rVV10 gave after the learned potential's quench.", "known_error": "It was 4% from the measured density (root mean square) in 45 oxide glasses and dense films.", "g_per_cm3": 4.62}, "thermal_conductivity": {"method": "Calculated by the harmonic theory of Allen and Feldman, in r²SCAN+rVV10 without spin, by our plane-wave PAW DFT code. That relaxed the cell's atoms again at its volume, to 0.003 eV/Å, and found its force constants by perturbation theory, at 500 eV and Γ. They were interpolated to 4×4×4 wavevectors, with the long-ranged forces of the Born charges. A mode's diffusivity sums its couplings to the others by the heat flux, and we gave that sum's delta function a Gaussian's standard deviation of 1.2 meV, which is four spacings of the lower half of the modes. The modes have Bose–Einstein statistics, and the structure is frozen at every temperature. Anharmonicity, the long free paths of sound waves, any electrons' heat and a film's interfaces are left out.", "known_error": "It usually reads low, and it failed its check on films. For about 55 bulk oxide glasses at room temperature, it gave a median 0.8 of the measured value, and 0.65 to 1.1 for eight in ten. About a quarter of those were measured as diffusivities, which we multiplied by our own heat capacities. For 19 oxide and nitride films the median was 0.8 too, but that range was 0.5 to 1.6, and it predicted the changes between one laboratory's films no better than assuming none. In–Zn and In–Ga–Zn oxides read 0.45 to 0.75, and no oxide of Hf or Zr could be checked. Other temperatures are nearly unchecked, and the cold values can be much lower still, as Si₃N₄'s was at 100 K.", "cautions": ["Some of these results are doubtful; see the notes after them."], "at_300_k_w_per_m_k": 1.19, "along_x_y_and_z_at_300_k_w_per_m_k": [1.18, 1.24, 1.16], "by_temperature_w_per_m_k": {"100 K": 0.538, "150 K": 0.79, "200 K": 0.972, "250 K": 1.1, "300 K": 1.19, "400 K": 1.31, "500 K": 1.37, "600 K": 1.41}, "notes_on_the_results": {"cautions": ["In this cell, some interpolated modes away from Γ are imaginary, and are left out."]}}, "dielectric_response": {"method": "Perturbation theory in r²SCAN+rVV10 by our DFT code, on a shifted 2×2×2 mesh, with the ions' part from the harmonic modes at Γ. One soft mode can dominate that part in a cell.", "known_error": "These weren't themselves checked against measurements. In 356 oxide cells both constants were a median 2% above those of a method in VASP, whose static constant erred by about 25% against measured oxides. That one was 1.6 to 1.8 times too high for five of nine films with much La or Zr, and only 0.4 to 0.6 of the four highest measured constants, those of Nb₂O₅, SrTa₂O₆, LaLuO₃ and a bismuth borate.", "electronic_dielectric_constant": 5.71, "static_dielectric_constant": 38.3, "mean_born_charges_e": {"O": -2.68, "Ti": 5.44, "W": 6.74, "Zr": 6.04}}, "run_times": ["r²SCAN+rVV10 relaxation, perturbation theory with a field and Allen–Feldman sums in our DFT code (102 atoms): 615 s on 16 vCPUs (AMD EPYC)."]}